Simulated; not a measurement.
{"step": "CH3CH2I* → CH2CH2I* + H*", "covered_by": "cymene*, 1 in the cell, or 0.6 a nm²", "abbreviations": {"cymene": "p-cymene, C10H14"}, "face": "Ru(0001)", "about": "Part of a network of reactions for the thermal atomic layer deposition of Ru on itself. The slab was cut from the crystal at rev-vdW-DF2's lattice (a = 2.711, c = 4.276 Å), and is 6.4 Å thick, with its lowest 50% of atoms held. In rev-vdW-DF2's tests of this slab with Cl, CO and an adatom, a finer k-mesh than the energies' moved an energy of adsorption by up to 0.01 eV (0.5%), a wider cell (where the site was the same) by 0.01 eV (0.6%), and more held layers by 0.07 eV (3.3%), where the percentages are of those energies' mean size.", "method": "Plane-wave PAW DFT in our DFT code. rev-vdW-DF2 made the structures and vibrations, from starts that learned potentials proposed, and r²SCAN+rVV10, optB88-vdW and RPBE are single points on those structures. optB88-vdW is close kin to rev-vdW-DF2, so their agreement shows little. RPBE has no dispersion, so it binds large fragments too weakly, to the slab and to each other. A star marks what is adsorbed. Energies are electronic, with no zero-point energy unless they say so. PET-MAD ran with D3 dispersion. The slab is Ru100, with its lowest 50 atoms held, in a cell of 1.59 nm² by 25 Å, with a dipole correction. Its k-mesh is 2×2 shifted for structures and 3×3 shifted for energies, which are extrapolated from a Gaussian smearing of 0.2 eV. Each energy had a search for lower electronic states. rev-vdW-DF2's also tested for a magnet, and the other methods have spin only where it found one. In a bond or a structure the slab's atoms are marked (s) and the layer's (l), and z is from the slab's highest atom under the layer alone. Atoms count as bonded within 1.22 times the sum of their covalent radii plus 0.1 Å, and hollows of different stacking aren't told apart. Wavenumbers are with the slab held still, so by the reduced mass the stretch of a bond to one of its atoms is too low, by up to about half where that atom is much the lighter. The layer is held still too, so the stretch of a heavy atom's bond to one of its light atoms can be several times too low. The layer's copies are spectators, and whatever the equation names is added to them. Every structure has that same count, which stay whole on the slab but are arranged anew, and its energy is taken against the layer alone, as its own search arranged it, which needn't be the lowest way. What is added can squeeze the spectators into the rest of a small cell, which can cost more than on a wide face at this coverage. Only a metal atom that is added, bare or in a complex, may bond to spectators, and not if one of its ligands is their like. Any other bond to one counts as another species, and so as another step. Whether such a layer would form, or last at a process's temperature, isn't tested here. Each reactant and product is at its lowest found, in a cell of its own with the whole layer.", "the_layer_alone_in_rev-vdW-DF2": {"copies_by_their_bonds": {"C to 1 Ru (×5); H to 1 Ru": 1}}, "search": "The learned potential PET-MAD began 18 scans and 40 guesses with the bonds half made, tried tops in 112 further arrangements of the spectators, and refined the lowest. DFT tried 3 of its lowest paths, and a lower one may exist. Moves between sites, of the spectators too, are taken to be faster than the step.", "known_errors": ["Against 15 barriers of small molecules on Ru, Rh, Ir and NiAl, derived from measurements (three are those of functionals that match molecular beams, one of them RPBE), the mean absolute error was 0.41 eV (46% of the mean size) in rev-vdW-DF2, 0.50 (55%) in r²SCAN+rVV10, 0.35 (39%) in optB88-vdW and 0.16 (18%) in RPBE. On average rev-vdW-DF2 put the 7 from the gas 0.56 eV (77%) too low, the 5 splittings on the surface 0.29 eV (31%) too low and the 3 recombinations 0.28 eV (22%) too high. In rev-vdW-DF2, 29 differences between them of over 0.2 eV (0.87 on average) were 58% off, and 86% had the right sign. So rev-vdW-DF2 missed our pass mark (0.2 eV and 25%, with differences under 50% off and 85% right in sign). RPBE met it. Trends between faces are barely tested. No measured case had a halogen, a precursor or a large ligand, or was on Mo or a silicide.", "That check is of clean faces. Among spectators only two values were checked, water's binding among O on Ru and CO's barrier to burning among O on Rh (with 0.44 of a layer, against the measured 0.5), and the mean absolute error was 0.18 eV (20% of the mean size) in rev-vdW-DF2, 0.33 (37%) in r²SCAN+rVV10, 0.18 (21%) in optB88-vdW and 0.27 (30%) in RPBE. These are too few for a pass.", "A lower arrangement may exist. A fragment that is no step's reactant has seldom had such a start.", "Of 161 random states and tops on covered faces, a search twice as long from another seed found one lower by over 0.1 eV for 29 (18%), by 1.12 eV at most, and only a higher one for 25. It found one for 1 of the 2 that had none.", "In 14 random cases with no spin in the narrower cells, VASP's r²SCAN+rVV10 gave the saddles' heights over their two ends within 0.008 eV of this program's on average (1.0% of their mean size), and 0.04 eV at worst."], "outcome": "The top is a saddle that was converged on DFT's forces, with a negative curvature along its mode. DFT relaxations from its two sides gave the structures before and after it. Those could stop at 0.05 eV/Å, so either may be a shelf and no true minimum. The saddle's mode hardly changes the reacting C–H distance, so it's mainly another motion, such as a turn, a slide or an approach to the slab.", "top_above_the_reactants_eV": {"covered": {"rev-vdW-DF2": 0.19, "r²SCAN+rVV10": 0.23, "optB88-vdW": 0.18, "RPBE": 0.2, "range": "0.05 eV, 25% of their mean size (0.05 eV without RPBE)"}, "clean": {"rev-vdW-DF2": 0.1, "r²SCAN+rVV10": 0.13, "optB88-vdW": 0.11, "RPBE": 0.17}}, "top_above_the_free_molecule_eV": {"covered": {"rev-vdW-DF2": -1.15, "r²SCAN+rVV10": -1.3, "optB88-vdW": -1.16, "RPBE": -0.09, "range": "1.21 eV, 131% of their mean size (0.15 eV without RPBE)", "signs": "agree"}, "clean": {"rev-vdW-DF2": -1.33, "r²SCAN+rVV10": -1.51, "optB88-vdW": -1.28, "RPBE": -0.28}}, "rise_of_the_top_from_the_clean_face_eV": {"rev-vdW-DF2": 0.18, "r²SCAN+rVV10": 0.21, "optB88-vdW": 0.13, "RPBE": 0.19, "range": "0.08 eV, 45% of their mean size (0.08 eV without RPBE)", "signs": "agree"}, "rates": {"about": "By transition-state theory, at kT/h over the highest in free energy of the top and the two sides, with no tunnelling, diffusion or count of equivalent paths. Where two fragments meet, a constant is per site, and is to be multiplied by both coverages. The adsorbate's atoms vibrate harmonically on a rigid slab, with imaginary modes and those under 50 cm⁻¹ raised to that, which understates the entropy of what is loosely bound. They leave out the layer's own vibrations and the entropy of its arrangements. The products apart have no energy here, so no rise to them is counted.", "°C": [200, 300, 400], "forward": {"rev-vdW-DF2_zero_point_change_to_the_top_eV": -0.09, "rev-vdW-DF2_prefactor_over_the_top_at_300_°C_per_s": "6.9e+12", "log10_rate_constant_per_s": {"rev-vdW-DF2": [11.8, 12.0, 12.2], "r²SCAN+rVV10": [11.3, 11.6, 11.9], "optB88-vdW": [11.8, 12.0, 12.2], "RPBE": [11.7, 11.9, 12.1], "range": [0.5, 0.4, 0.3], "range_without_RPBE": [0.5, 0.4, 0.3]}}, "from_the_gas": {"about": "Of an ideal gas that is trapped at every collision, and then either leaves or takes this step, on 15 sites a nm². It assumes a free way to where the path begins, which may be a ready hole in the layer, so the real chance may be orders of magnitude lower.", "collisions_per_site_and_s_at_10_Pa": [6500.0, 5900.0, 5400.0], "log10_chance_per_collision_if_the_way_in_is_free": {"rev-vdW-DF2": [0.0, 0.0, 0.0], "r²SCAN+rVV10": [0.0, 0.0, 0.0], "optB88-vdW": [0.0, 0.0, 0.0], "RPBE": [-2.1, -2.2, -2.3], "range": [2.1, 2.2, 2.3], "range_without_RPBE": [0.0, 0.0, 0.0]}}}, "in_rev-vdW-DF2": {"apart": {"CH3CH2I*": "I to 3 Ru", "H*": "H to 3 Ru"}, "along_the_path": {"before": {"eV_against_the_top_on_the_structures_mesh": -0.04, "parting_C1–H4_Å": 1.11, "bonded": "I to 3 Ru"}, "top": {"eV_against_the_top_on_the_structures_mesh": 0.0, "parting_C1–H4_Å": 1.17, "bonded": "I to 3 Ru"}, "after": {"eV_against_the_top_on_the_structures_mesh": -0.98, "parting_C1–H4_Å": 3.37, "bonded": "H to 3 Ru; I to 3 Ru"}}, "at_the_top": {"bonds_to_the_slab_Å": {"I8–Ru(s)": [2.73, 2.74, 2.85]}, "own_bonds_Å": {"C1–H2": 1.1, "C1–H3": 1.1, "C1–H4": 1.17, "C1–C5": 1.46, "C5–H6": 1.09, "C5–H7": 1.09, "C5–I8": 2.59}, "bader_charge_e": -0.06, "bader_charges_e": {"C1": 0.01, "H2": 0.03, "H3": 0.02, "H4": -0.02, "C5": -0.11, "H6": 0.02, "H7": 0.03, "I8": -0.04}, "work_function_eV": {"the_layer_alone": 4.25, "with_it": 3.91}, "wavenumbers_cm-1": "97i 46 58 61 82 108 120 208 276 605 798 842 942 1071 1146 1221 1312 1400 1432 2184 2958 3032 3035 3121", "to_the_nearest_spectators_Å": ["I8–H(l) 3.55"], "structure_Å": "C1 0.00 0.00 3.11; H2 0.27 -1.04 3.35; H3 0.89 0.64 3.14; H4 -0.26 -0.10 1.98; C5 -1.13 0.52 3.88; H6 -1.86 -0.19 4.28; H7 -1.00 1.42 4.47; I8 -2.79 1.63 2.22; Ru(s) -2.89 0.10 -0.04; Ru(s) -4.27 2.49 -0.06; Ru(s) -1.53 2.46 -0.05; H(l) -5.83 -0.20 2.22"}}, "notes": ["CH2CH2I* has no energy on this layer, as no state was found in which both stay whole, with no bond between them that would count as another species.", "Some of the clean face's values are from a cell of another width.", "On the clean face, the saddle's mode hardly changes the reacting C–H distance, so it's mainly another motion, such as a turn, a slide or an approach to the slab.", "Past the top further bonds part, to give C2H4* + H* + I*, so the path doesn't end at the equation's products."], "doubts": ["The barrier to getting through the layer from the gas has no estimate here, and may be what limits this step."], "run_times": ["a search for a fragment's layers with the learned potential PET-MAD (244 atoms): 3,726 s on 16 vCPUs (AMD EPYC).", "anneals by molecular dynamics, and relaxations with a learned potential, and not DFT (124 atoms): 136 s on one shared H100.", "relaxations with a learned potential, and not DFT (124 atoms): 2 s on one shared H100.", "rev-vdW-DF2 relaxation of a slab in our DFT code, 5 runs (124 atoms): 252 to 509 s each on 16 vCPUs (AMD EPYC).", "a run of our DFT code that needed more memory (124 atoms): 637 s on 16 vCPUs (AMD EPYC).", "rev-vdW-DF2 single point on a slab in our DFT code, with a search for lower electronic states (124 atoms): 344 s on 32 vCPUs (AMD EPYC).", "a search for a fragment's poses with the learned potential PET-MAD (108 atoms): 499 s on 16 vCPUs (AMD EPYC).", "a search for a step's saddles with the learned potential PET-MAD, 2 runs (108 to 132 atoms): 1,918 to 2,131 s each on 16 vCPUs (AMD EPYC, Intel Xeon).", "a search for a fragment's poses among spectators with the learned potential PET-MAD (132 atoms): 680 s on 16 vCPUs (AMD EPYC).", "rev-vdW-DF2 search for a saddle and its ends in our DFT code, with the learned potential PET-MAD choosing the steps (132 atoms): 4,873 s on 16 vCPUs (AMD EPYC).", "r²SCAN+rVV10 single point on a slab in our DFT code, with a search for lower electronic states, 2 runs (124 to 132 atoms): 345 to 813 s each on 16 vCPUs (AMD EPYC, Intel Xeon).", "optB88-vdW single point on a slab in our DFT code, with a search for lower electronic states, 2 runs (124 to 132 atoms): 95 to 163 s each on 16 vCPUs (AMD EPYC).", "RPBE single point on a slab in our DFT code, with a search for lower electronic states, 2 runs (124 to 132 atoms): 77 to 126 s each on 16 vCPUs (AMD EPYC).", "rev-vdW-DF2 single point on a slab in our DFT code, with a search for lower electronic states, 2 runs (124 to 132 atoms): 85 to 2,097 s each on 16 vCPUs (AMD EPYC, Intel Xeon).", "rev-vdW-DF2 force constants of an adsorbate by finite differences in our DFT code, 2 runs (132 atoms): 730 to 2,818 s each on 16 vCPUs (AMD EPYC, Intel Xeon)."]}